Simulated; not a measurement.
{"formula": "Pd3Pt2In4", "space_group": "C2/m", "property": "optical response and colour of a metal", "method": {"name": "r²SCAN", "program": "dft", "known_error": "In our tests on 21 metals, its reflectance near 633 nm missed the measured one by 4 percentage points in the median, but by 19 to 28 in copper, TiN and AuAl₂, and in an earlier test by 38 in VN."}, "notes": ["The spectrum is that of independent particles, without local fields or spin–orbit coupling. The free electrons' damping isn't calculated, but taken as 0.1 eV. The transitions between bands are smeared by 0.1 eV, and their lifetimes, which would smooth peaks and dips, are left out.", "A reflectance is a flat surface's at normal incidence, and the colour is that of its mirror reflection in daylight. They and ε are means over polarisations. The film is free-standing and has that mean ε, and the sunlight is AM1.5G. The sphere is far smaller than the wavelength, and a value for a range is a mean over photon energy.", "The lowest plasmon is taken as the first energy at which ε₁ rises through zero with an ε₂ under 2, or under 5 if that zero is sharp. The strongest peak of energy loss can lie far higher. Over 8 eV ε₁ often grazes zero, so the plasmon can be many eV wide, and another zero could have counted. Its energy hasn't been tested against measurement."], "structure": {"cell": {"a": 8.712, "b": 4.167, "c": 8.765, "beta": 101.78}, "sites": [["Pd", "2a", 0, 0, 0], ["Pd", "4i", 0.3394, 0, 0.4313], ["Pt", "4i", 0.3286, 0, 0.7912], ["In", "4i", 0.0246, 0, 0.3421], ["In", "4i", 0.3404, 0, 0.1154]], "relaxed_in": "r²SCAN", "starting_structure": "a calculated one from the Alexandria database"}, "values": {"unscreened_plasma_energy_of_free_electrons_eV": 6.41, "least_unscreened_plasma_energy_over_polarisations_eV": 5.48, "polarisation_of_plasmon_and_onset": "in the direction in which the crystal conducts best", "lowest_plasmon_eV": 11.94, "interband_onset_eV": null, "reflectance_percent": {"450 nm": 44, "550 nm": 47, "633 nm": 56, "650 nm": 59}, "permittivity_at_633_nm": {"ε1": -5.4, "ε2": 9.4}, "interband_ε2": {"0.5 eV": 55, "0.75 eV": 28, "1 eV": 22, "1.25 eV": 19, "1.5 eV": 14, "2 eV": 8.9, "3 eV": 10, "5 eV": 7.8}, "plasmonic_quality_−ε1/ε2_at_633_nm": 0.57, "colour_CIELAB": {"L*": 75, "a*": 5, "b*": 5, "C*": 7}, "sunlight_absorbed_by_an_opaque_piece_percent": 35, "daylight_through_a_10_nm_film_percent": 40, "width_of_hyperbolic_range_eV": 0.0, "absorption_of_a_small_sphere_in_water_um2_per_um3": {"400 to 700 nm": 24, "700 to 1350 nm": 4.6}, "mean_interband_ε2_from_800_to_2500_nm": 25}, "ground_state": {"method": "r²SCAN", "program": "dft", "energy_above_hull_meV_per_atom": 87, "magnetic_order": "none"}, "notes_on_the_results": {"notes": ["The free electrons' plasma energy is 6.41 eV (7.8 at 23° from a, 5.6 along b and 5.5 at 34° from c). The plasmon is given for light polarised in the direction in which the crystal conducts best. That polarisation's ε₁ first rises through zero at 4.38 eV, but with an ε₂ of 7.0 that is too damped to count as a plasmon. The lowest zero that is sharp, or has little loss, is the plasmon at 11.94 eV.", "For light polarised in the direction in which the crystal conducts best, the ε₂ of the transitions between bands is already over 1 at 0.3 eV, the lowest energy that is looked at, so no onset is given. A clear window, in which it stays under 1 just above the plasmon, is looked for only where the plasmon lies under 5 eV.", "At 633 nm, by axis, ε is −7.5 + 9.2i at 17° from a, −5.2 + 9.6i along b and −3.4 + 9.3i at 29° from c. Depending on the polarisation, the reflectance runs from 50 to 63%, a contrast of 12 points by the unrounded values.", "The absorption of a small sphere of it in water has no strong, clear peak between 0.5 and 5 eV, but rises to 53 μm² per μm³ by 5 eV. The sphere's plasmon needs ε₁ near −3.5 and a small ε₂.", "From 2.44 eV to 4.37 eV, ε₁ is negative for one polarisation and positive for another, and that is the widest of several such stretches. But to count as hyperbolic it has to be larger in size than ε₂ in both, and no such range is 0.05 eV wide. Within that stretch it comes nearest at 3.77 eV, where ε is −1.3 + 7.5i at 24° from a and 1.4 + 8.3i at 36° from c."]}, "run_times": {"this_property": ["r²SCAN single point with independent-particle optics (9 atoms, 384 k-points, 192-point k-mesh for the optics, 145 bands, k·p interpolation between the k-points): 3.7 min on 4 vCPUs (Intel Xeon)."]}}